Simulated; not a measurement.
{"formula": "Y2Ag5", "space_group": "Ibam", "property": "electric field gradients and quadrupole couplings", "method": {"name": "r²SCAN", "program": "dft", "known_error": "In our tests on 74 crystals, 83 quadrupole couplings of various elements lay typically 10% from the measured ones, and within 25% four times in five, though small ones can be far off."}, "notes": ["The gradients are for atoms at rest. Vzz is the tensor's principal value of largest size. A site's number counts its element's sites in the structure's order."], "caution": "Some of these results are doubtful; see the notes after them.", "values": {"sites": {"Y": {"Vzz_1e21_V_per_m2": 2.33, "asymmetry": 0.6}, "Ag1": {"Vzz_1e21_V_per_m2": -3.69, "asymmetry": 0.57, "Vzz_axis": "along b (towards a neighbouring Ag)"}, "Ag2": {"Vzz_1e21_V_per_m2": 1.66, "asymmetry": 0.38, "Vzz_axis": "at 24° to its shortest bond (to Ag)"}, "Ag3": {"Vzz_1e21_V_per_m2": 4.29, "asymmetry": 0.8, "Vzz_axis": "along c (towards a neighbouring Y)"}}}, "structure": {"cell": {"a": 7.537, "b": 12.94, "c": 6.06}, "sites": [["Y", "8j", 0.1831, 0.3978, 0], ["Ag", "4a", 0, 0, 0.25], ["Ag", "8g", 0, 0.2206, 0.25], ["Ag", "8j", 0.222, 0.6345, 0]], "relaxed_in": "r²SCAN", "starting_structure": "a calculated one from the Alexandria database"}, "ground_state": {"method": "r²SCAN", "program": "dft", "energy_above_hull_meV_per_atom": 50, "magnetic_order": "none"}, "notes_on_the_results": {"notes": ["By Löwdin's projections, Ag1's d orbitals hold 9.81 electrons, and dxy + dx²−y² − (dxz + dyz)/2 − dz² is −0.01, with z along the axis of Vzz; Ag2's d orbitals hold 9.82 electrons, and dxy + dx²−y² − (dxz + dyz)/2 − dz² is 0.00, with z along the axis of Vzz; Ag3's d orbitals hold 9.78 electrons, and dxy + dx²−y² − (dxz + dyz)/2 − dz² is +0.01, with z along the axis of Vzz. These counts move charge from anions to cations, so they compare only between sites with like neighbours, and to about 0.03 electron. A positive imbalance makes Vzz more positive, but uneven p orbitals, which aren't counted, often outweigh it.", "At Y, a coarser mesh of k-points may change the gradient by up to a quarter, or by 0.04 × 10²¹ V/m² where it is small.", "Where the asymmetry is near 1, Vzz's sign and axis say little."]}, "run_times": {"this_property": ["r²SCAN single point with electric field gradients, 2 runs (14 atoms): 8 s (300 k-points) and 19 s (768 k-points) on 16 vCPUs (AMD EPYC).", "r²SCAN single point (14 atoms, 300 k-points): 18 s on 16 vCPUs (Intel Xeon).", "Together these used 12 vCPU-minutes."]}}